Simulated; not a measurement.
{"formula": "Eu2(CN2)F2", "space_group": "P-3m1", "property": "magnetocrystalline anisotropy and orbital moments", "method": {"name": "r²SCAN with spin–orbit coupling, in the projected form, by second variation, and then self-consistently", "program": "dft", "known_error": "On insulators of Gd and Eu in our tests, the results that passed our checks missed the measured anisotropy by up to 0.4 meV for each such atom. r²SCAN has no unique form for spins that can tilt. On 60 random magnets with small cells, in the DFT code but with older PAW data and coarser k-meshes, the spin–orbit part in its multicollinear form, which we trust less, differed from the projected form's by a median of 21%, and had the other sign for 6."}, "notes": ["These values belong to the calculated collinear order, which may well not be the real one, and another order would have others.", "A half-filled f shell has next to no orbital moment, so its own anisotropy is small. In our tests on gadolinium and on compounds of it and of europium, the results that passed our checks missed the measured anisotropy by up to 0.4 meV for each such atom in insulators, in r²SCAN, and by up to 1.8 in metals, in PBEsol. Semilocal functionals put europium's filled f levels too high, so where they come near the Fermi level the miss can be larger. In our tests on its compounds they mostly came so near that no result passed them.", "The anisotropy is for 0 K, and includes the dipolar energy. We haven't tested the orbital moments against measurements.", "The remaining notes are on the crystal's structure and ground state.", "r²SCAN can make the volume of a compound of divalent Eu 5% too small.", "r²SCAN puts europium's filled 4f states too high, so the real gap may be much wider than r²SCAN's.", "r²SCAN can choose the wrong magnetic order, or give one to a crystal that really has none."], "caution": "Some of these results are doubtful; see the notes after them.", "structure": {"cell": {"a": 4.012, "c": 8.296}, "sites": [["Eu", "2d", "1/3", "2/3", 0.2945], ["C", "1a", 0, 0, 0], ["N", "2c", 0, 0, 0.1486], ["F", "2d", "1/3", "2/3", 0.5948]], "relaxed_in": "r²SCAN", "starting_structure": "a calculated one, made by putting other elements into a structure from the Materials Project or the Crystallography Open Database and relaxing it with the learned potential PET-OMat"}, "values": {"anisotropy_constant_MJ_per_m3": -0.41, "anisotropy_energy_meV_per_magnetic_atom": -0.15, "easy_plane_at_right_angles_to": "c", "direction_is_clear_of_the_known_error": false, "spin_magnetisation_T": 1.41, "orbital_moments_μB": {"spins along c": {"Eu": -0.026}, "spins along a": {"Eu": -0.028}}}, "ground_state": {"method": "r²SCAN", "program": "dft", "energy_above_hull_meV_per_atom": 13, "magnetic_order": "ferromagnetic", "kind_of_order_is_decided_in_this_method": false}, "notes_on_the_results": {"notes": ["Spin–orbit coupling is added to the collinear state by second variation, and then self-consistently. In r²SCAN the spin moments within atomic spheres are Eu 6.74 μB. Without spin–orbit coupling, and on a rough k-mesh, the gap is about 0.3 eV. With the coupling, the narrowest in the self-consistent runs is 0.17 eV.", "The spins come out lying in the plane at right angles to c. Along c they cost 0.148 meV per magnetic atom more, so K = −0.41 MJ/m³. K is less than semilocal functionals can miss by for half-filled f shells, so which direction is easier isn't settled.", "In meV per magnetic atom, the energy along a less that along c is made of −0.080 from spin–orbit coupling in second variation, −0.007 from making it self-consistent and −0.062 from the dipolar fields between the atoms (without a sample's shape). Half the change in each element's spin–orbit energy is Eu −0.087, C +0.004, N +0.003, F +0.002. That splits what two elements cause together equally between them, and would add up to the first part if second order were exact.", "Orbital moments are means over a site's atoms, projected on orthogonalised (Löwdin) atomic orbitals, in second variation, and positive where parallel to the atom's spin.", "The anisotropy field 2|K|/M would be 0.73 T, but no field, magnetic hardness or energy product is given as a value, since K's sign isn't settled.", "The dipolar part is summed over the spin density of the run without spin–orbit coupling. It leaves out each atom's field on itself, taking an atom to be all the points that lie nearest to it. With touching spheres as the atoms, it would be −0.059 meV per magnetic atom, in place of −0.062.", "In its projected form, r²SCAN sees the spin density only along the direction that is being tested, so a tilt of the spins away from that direction has no exchange field.", "The finest k-mesh has 1,568 points, with a smearing of 0.05 eV. The directions are compared by their free energies at that smearing. The PAW data and the cutoff, of 627 eV, are the defaults of the DFT code.", "The remaining notes are on the crystal's structure and ground state.", "The magnetic order is undecided, since the lowest states are too close to rank with confidence."]}, "run_times": {"this_property": ["r²SCAN single point (7 atoms, 196 k-points, spin-polarised): 15 s on 8 vCPUs (Intel Xeon).", "NumPy and SciPy, dipolar sum over the spin density: 5 s on 8 vCPUs (Intel Xeon).", "r²SCAN single point with force-theorem magnetic anisotropy, continued from the converged state (7 atoms, 196 k-points, 1,568-point k-mesh for the non-self-consistent bands, spin-polarised): 90 s on 8 vCPUs (Intel Xeon).", "r²SCAN+SOC single point, 2 runs (7 atoms, 1,568 k-points, non-collinear): 99 s to 4.7 min each on 8 vCPUs (Intel Xeon).", "Together these used 65 vCPU-minutes."]}}